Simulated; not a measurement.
{"formula": "ErSi", "space_group": "Cmcm", "property": "relaxed structure and ground state", "method": {"name": "revPBE+D3", "program": "our DFT code", "in_general": "The crystal is relaxed with density functional theory in our DFT code, a plane-wave PAW code, using revPBE+D3, with spin. That is revPBE, a GGA functional, with the D3(BJ) correction for dispersion forces. DFT starts from a learned potential's guess (PET-MAD or PET-OMat) where that lies near the starting structure, and from the starting structure too where the guess goes far. A few collinear magnetic orders are tried wherever a moment survives, and the relaxation keeps the starting symmetry unless such an order lowers it. All this is at 0 K, for perfectly ordered crystals, without zero-point energy, spin–orbit coupling or a Hubbard U.", "caveats": ["Holding 4f in the core can leave false steps in formation energy against La and Lu, which keep it in the valence. We haven't measured them in revPBE+D3. A frozen 4f shell overstates the lanthanides' contraction. In our r²SCAN tests against measured cells, insulators' volumes were typically 2% too large with Pr or Nd and 1 to 2% too small with Dy to Tm, against 0.5% too large with Y, La or Lu.", "Our PAW files hold the 4f electrons of Er in the core, as those of a trivalent ion, so its 4f moments and levels are left out unless a method treats that shell by name."]}, "notes": ["Er is calculated as trivalent, with its 4f electrons held in the core, so their moment and levels are left out. Its PAW file is pslibrary's, regenerated by Quantum ESPRESSO 7.5's atomic code with an added f projector that was set by agreement with VASP.", "Holding 4f in the core can leave false steps in formation energy against La and Lu, which keep it in the valence. We haven't measured them in revPBE+D3. A frozen 4f shell overstates the lanthanides' contraction. In our r²SCAN tests against measured cells, insulators' volumes were typically 2% too large with Pr or Nd and 1 to 2% too small with Dy to Tm, against 0.5% too large with Y, La or Lu."], "structure": {"cell": {"a": 4.171, "b": 10.291, "c": 3.747}, "sites": [["Er", "4c", 0, 0.1414, 0.25], ["Si", "4c", 0, 0.4226, 0.25]], "relaxed_in": "revPBE+D3", "starting_structure": "a measured one from the Crystallography Open Database", "before_relaxation": {"space_group": "Cmcm", "cell": {"a": 4.195, "b": 10.353, "c": 3.779}, "sites": [["Er", "4c", 0, 0.142, 0.25], ["Si", "4c", 0, 0.413, 0.25]]}}, "values": {"volume_Å3_per_atom": 20.1, "density_g_per_cm3": 8.07, "formation_energy_eV_per_atom": -0.925, "band_gap_eV": 0.0, "magnetic_order_without_4f_moments": "none"}, "measured": ["Measured at an unlisted temperature: a = 4.195 Å, b = 10.353 Å and c = 3.779 Å (Thuéry et al., Journal of Magnetism and Magnetic Materials 109, 197, 1992; COD 1528129). The relaxed volume is 2.0% smaller. In the measured cell, the relaxed fractional coordinates put every atom within 0.10 Å of its measured place."], "notes_on_the_results": {"notes": ["Relaxed ErSi: space group Cmcm, 4 atoms in the primitive cell, 20.10 Å³ per atom, 8.07 g/cm³", "Neighbours: Er has 7 Si (4 at 2.88, 1 at 2.89 and 2 at 3.07 Å) and 6 Er (2 at 3.46 and 4 at 3.59 Å). Si has 2 Si at 2.46 Å (99° apart) and 7 Er (4 at 2.88, 1 at 2.89 and 2 at 3.07 Å).", "Formation energy: −0.925 eV per atom, from hcp Er (space group P6_3/mmc) and Si (space group Fd-3m).", "Magnetism: no moments. No lower state came from starting with parallel spins. Er's 4f moment is left out, since its 4f electrons are held in the core.", "Band gap (revPBE+D3): none, so it is a metal. The density of states at the Fermi level, averaged over about 0.1 eV, is 0.48 per eV per atom."]}, "run_times": {"this_calculation": ["Our DFT code, revPBE+D3 single point, 4 runs (4 atoms): from 2 s (400 k-points, light settings) to 14 s (120 k-points, spin-polarised) on 4 vCPUs, summing to 35 s.", "Our DFT code, revPBE+D3 relaxation (4 atoms, 448 k-points, 8 steps): 78 s on 4 vCPUs (Intel Xeon).", "Our DFT code, revPBE+D3 relaxation (4 atoms, 2,688 k-points, 4 steps): 12 s on 16 vCPUs (AMD EPYC).", "Our DFT code, revPBE+D3 single point with band energies (4 atoms, 576 k-points, bands at 428 k-points): 26 s on 4 vCPUs (Intel Xeon).", "s-dftd3, D3 dispersion energies at several volumes (4 atoms): 1 s on 4 vCPUs (AMD EPYC).", "Together these used 13 vCPU-minutes."]}}